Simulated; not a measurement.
{"formula": "Pb3GeO5", "space_group": "P2_1", "property": "point defect", "of": {"defect": "Pb vacancy", "site": ["Pb", "2a", 0.0058, 0, 0.019]}, "method": {"name": "HSE06 supercell at one k-point, with the atoms held where r²SCAN left them after a search in PBEsol, and corrected for its size", "program": "VASP 6.6.1, with our DFT code for the band gap and the permittivities, and pydefect 0.10.1 for the correction", "known_error": "This sort of defect wasn't checked systematically, but donors' levels deeper than 0.1 eV were 0.3 eV from measured ones on average, and anion vacancies' 0.5 eV; it binds localised holes less deeply than our study in r²SCAN, by up to 2 eV in the widest gaps."}, "notes": ["Only the nearest neighbours are listed, so longer bonds may be left out.", "In such a compound of Pb, HSE06's gap may be too wide as well as too narrow, and the levels' depths err with it.", "The remaining notes are on the crystal's structure and ground state.", "The gap in r²SCAN is typically 20 to 30% too narrow, by our tests.", "With spin–orbit coupling a gap in r²SCAN is usually too narrow, so it needn't be nearer the real one than the gap without."], "caution": "Some of these results are doubtful; see the notes after them.", "structure": {"cell": {"a": 5.314, "b": 10.552, "c": 5.543, "beta": 93.17}, "sites": [["Pb", "2a", 0.0058, 0, 0.019], ["Pb", "2a", 0.0146, 0.7332, 0.4953], ["Pb", "2a", 0.476, 0.2487, 0.0526], ["Ge", "2a", 0.4758, 0.0082, 0.5536], ["O", "2a", 0.1248, 0.6936, 0.8933], ["O", "2a", 0.2, 0.5434, 0.4029], ["O", "2a", 0.3332, 0.0691, 0.8109], ["O", "2a", 0.3296, 0.0904, 0.3058], ["O", "2a", 0.4265, 0.8446, 0.5323]], "relaxed_in": "r²SCAN", "starting_structure": "a measured one from the Crystallography Open Database"}, "values": {"host_band_gap_eV": 3.31, "stable_charges": [2, -2], "further_charges_may_be_stable": true, "transition_levels": [{"charges": "+2/-2", "above_valence_band_eV": 0.95, "below_conduction_band_eV": 2.36}]}, "ground_state": {"method": "r²SCAN", "program": "our DFT code", "energy_above_hull_meV_per_atom": 0, "magnetic_order": "none"}, "notes_on_the_results": {"notes": ["Charges from +2 to −2 were calculated, in a supercell of 72 atoms whose images lie 11.1 Å apart. There, at one mean-value k-point, away from Γ, VASP relaxed 36 defect structures with PBEsol, and then, with r²SCAN, the best at each charge that the defect held. A relaxation stops, often at its first step in the second functional, once it is predicted to gain under 4 meV more in the first or 8 meV in the second, and that gain is counted. One that runs out of steps may have up to 50 meV left. The size correction (after Kumagai and Oba) uses a static permittivity of 12 to 28 by axis. Of three sites it is on the one that is lowest at a charge of −2, by 0.06 and 0.12 eV in PBEsol. Its other charges were started only there, and on another site its levels may differ.", "VASP then ran HSE06 on six of the defect's structures and on the perfect cell, with the atoms held. Those are the states that were stable in r²SCAN or might become so, and the hybrid hasn't tested any other charge. The valence-band top is the perfect cell's highest level, moved by r²SCAN's step from its k-point to the true top, and the gap of 3.3 eV is HSE06's by our DFT code. These values leave out spin–orbit coupling, which narrows the ground state's gap by 0.17 eV.", "As the Fermi level rises through the gap, the defect's charge goes from +2 to −2. (+2/−2) lies 0.95 eV above the valence-band top and 2.36 eV below the conduction-band bottom. It takes more than one electron at once (negative U), and there the charge +1 lies 0.25 eV higher, 0 lies 0.05 eV higher and −1 lies 0.22 eV higher.", "Counting from the valence-band top, the study from r²SCAN's energies, in the same gap, has (+2/−1) at 0.88 eV; (−1/−2) at 0.90 eV. That study's energy at a charge of −1 isn't plain r²SCAN's, whose self-interaction tends to spread a carrier. The trapped hole's energy is taken from its orbital, as calculated in the same structure without that carrier.", "At a charge of −2, its 4 nearest O (at first 2.22 to 2.57 Å away) move by 0.1 to 0.4 Å outwards. At a charge of +2, one O atom nearby moves 2.1 Å away from the site, and then has 2 Pb at 2.09 to 2.19 Å.", "With self-interaction taken out, the study in r²SCAN traps a hole 0.90 eV from the valence-band top, at a charge of −1. Methods can differ by half an eV or more on such a carrier, even on one structure.", "At a charge of +2 at least one starting structure didn't settle, or rearranged the whole cell, and is left out. At a charge of 0 or above, the vacancy's holes can bond the anions around it in many ways. So further starting structures brought those anions together, or moved one towards the empty site. The most promising new structures, if any, were also relaxed in r²SCAN, and count where it finds them clearly lower. A still lower one isn't ruled out.", "The remaining notes are on the crystal's structure and ground state.", "Learned potentials relaxed some other structures of this formula and put them higher, and DFT didn't calculate them, so one may still be lower."]}, "run_times": {"this_property": ["Our DFT code, r²SCAN single point (18 atoms, 36 k-points): 20 s on 4 vCPUs (Intel Xeon 6975P-C).", "Our DFT code, HSE06 single point with band energies (18 atoms, 45 k-points, bands at 2 k-points): 2.7 min on 16 vCPUs (AMD EPYC).", "Our DFT code, r²SCAN single point with band energies (18 atoms, 64 k-points, bands at 4 k-points): 16 s on 4 vCPUs (AMD EPYC).", "Our DFT code, r²SCAN DFPT Γ-point phonons, permittivity and Born charges with their ground state (18 atoms, 48 k-points, further k-points of its own for the field's response): 83 s on 16 vCPUs (AMD EPYC).", "pydefect, finite-size charge corrections, 44 runs: 2 to 5 s each on 4 vCPUs, summing to 1.8 min.", "Its runs, timed or not, include those on the perfect crystal, and the semilocal search for the defect's structures."]}}